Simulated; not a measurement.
{"formula": "Bi2AsS", "space_group": "R-3m", "property": "plasma frequency and Fermi velocity", "method": {"name": "r²SCAN+rVV10", "program": "The DFT code and BoltzTraP2 26.3.1", "known_error": "In our tests on 28 metals, its plasma frequencies missed the measured ones by 13% in the median and were mostly too high, most of all in the magnets Fe and FeSn, at 1.7 and 2.6 times the measured."}, "notes": ["BoltzTraP2 interpolated the bands from 598 irreducible k-points. The sums over the Fermi surface are at 300 K, without spin–orbit coupling. The plasma frequency is Drude's, unscreened. All electrons are taken to have one mean free path λ, which isn't calculated. Correlations that make electrons heavier are left out."], "caution": "The crystal's structure or ground state is in some doubt; see the notes after the results.", "structure": {"cell": {"a": 4.014, "c": 22.193}, "sites": [["Bi", "6c", 0, 0, 0.2511], ["As", "3a", 0, 0, 0], ["S", "3b", 0, 0, 0.5]], "relaxed_in": "r²SCAN+rVV10", "starting_structure": "a calculated one from the Alexandria database"}, "values": {"plasma_frequency_eV": 6.72, "rms_fermi_velocity_1e5_m_per_s": 9.95, "resistivity_times_mean_free_path_1e-16_ohm_m2": 11.6, "lowest_plasma_frequency_eV": 5.8, "highest_plasma_frequency_eV": 8.26, "resistivity_times_mean_free_path_along_best_axis_1e-16_ohm_m2": 8.13, "resistivity_times_mean_free_path_along_worst_axis_1e-16_ohm_m2": 14.8}, "ground_state": {"method": "r²SCAN+rVV10", "program": "dft", "energy_above_hull_meV_per_atom": 130, "magnetic_order": "none"}, "notes_on_the_results": {"notes": ["The plasma frequency is 5.80 eV in the ab plane and 8.26 along c, with a root mean square of 6.72. On their own k-mesh, these sums have 0.45 states per eV and atom at the Fermi level.", "The resistivity times λ is 14.8 × 10⁻¹⁶ Ω m² in the ab plane and 8.13 along c, with a harmonic mean of 11.6.", "The remaining notes are on the crystal's structure and ground state.", "Started from a learned potential's guess instead, DFT relaxes the crystal into another form, with space group R-3m and 25.74 Å³ per atom, which is 7 meV per atom lower, and which the energy above the hull doesn't count."]}, "run_times": {"this_property": ["r²SCAN+rVV10 single point with band energies, 4 runs (4 atoms, 500 k-points): from 12 s (bands at 98 k-points) to 15 s (bands at 320 k-points) on 4 vCPUs (AMD EPYC), summing to 56 s.", "r²SCAN+rVV10 single point with band energies (4 atoms, 500 k-points, bands at 598 k-points): 9 s on 16 vCPUs (AMD EPYC).", "BoltzTraP2, band interpolation and Boltzmann transport, 3 runs (4 atoms, 4 bands): from 7 s (98 irreducible k-points) to 9 s (598 irreducible k-points) on 4 vCPUs (AMD EPYC), summing to 24 s.", "Together these used 7.7 vCPU-minutes."]}}